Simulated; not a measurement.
{"formula": "Ca2CrWO6", "space_group": "P-1", "property": "electric field gradients and quadrupole couplings", "method": {"name": "r²SCAN+U (U = 1 eV on Cr and 3 eV on W)", "program": "dft", "known_error": "In our tests on 74 crystals, none a known magnet or with a U, 83 quadrupole couplings lay typically 10% from the measured ones, but small ones can be far off, and in four salts with nearly degenerate d orbitals Fe's Mössbauer splittings were mostly 1.6 to 3 times too large."}, "notes": ["The gradients are for atoms at rest. Vzz is the tensor's principal value of largest size. A coupling is the size of eQVzz/h, for the isotope's tabulated quadrupole moment Q (Stone, IAEA, INDC(NDS)-0833, 2021). A site's number counts its element's sites in the structure's order.", "Spin–orbit coupling is left out, which can move the gradients at and beside W. In our tests it moved some heavy elements' by next to nothing, and Bi's in Bi₂Se₃ by over half.", "We haven't compared a gradient at W with measurement, so the known error doesn't cover it.", "The gradients are those of the magnetic state, whose order, uneven filling of the orbitals or slight distortion can give a site a gradient or an asymmetry that the structure's symmetry forbids. Where it makes a site's atoms differ, the largest is given. An NQR line leaves out the hyperfine field of that order, which would split it.", "The remaining notes are on the crystal's structure and ground state.", "The gap in r²SCAN+U may be too narrow, but a U on Mo or W can also open a gap in a crystal that is really a metal.", "The magnetic orders were compared without spin–orbit coupling, which is strong on W, and can change which is lowest.", "r²SCAN+U can choose the wrong magnetic order, or give one to a crystal that really has none."], "caution": "The crystal's structure or ground state is in some doubt; see the notes after the results.", "structure": {"cell": {"a": 5.406, "b": 5.42, "c": 5.432, "alpha": 119.19, "beta": 119.31, "gamma": 90.79}, "sites": [["Ca", "2i", 0.2609, 0.7632, 0.5059], ["Cr", "1a", 0, 0, 0], ["W", "1e", 0.5, 0.5, 0], ["O", "2i", 0.158, 0.6608, 0.9164], ["O", "2i", 0.297, 0.202, 0.4967], ["O", "2i", 0.3068, 0.2035, 0.0013]], "relaxed_in": "r²SCAN+U (U = 1 eV on Cr and 3 eV on W)", "starting_structure": "a calculated one from the Materials Project"}, "values": {"sites": {"Ca": {"Vzz_1e21_V_per_m2": -2.89, "asymmetry": 0.5, "isotope": "43Ca", "quadrupole_coupling_size_MHz": 2.85, "highest_NQR_line_MHz": 0.595}, "Cr": {"Vzz_1e21_V_per_m2": 1.56, "asymmetry": 0.23, "isotope": "53Cr", "quadrupole_coupling_size_MHz": 5.66, "highest_NQR_line_MHz": 2.85}, "W": {"Vzz_1e21_V_per_m2": 12.2, "asymmetry": 0.28}, "O1": {"Vzz_1e21_V_per_m2": 5.22, "asymmetry": 0.56, "Vzz_axis": "at 12° to its shortest bond (to Cr)", "isotope": "17O", "quadrupole_coupling_size_MHz": 3.23, "highest_NQR_line_MHz": 0.919}, "O2": {"Vzz_1e21_V_per_m2": 5.05, "asymmetry": 0.62, "Vzz_axis": "along its bonds to Cr and W", "isotope": "17O", "quadrupole_coupling_size_MHz": 3.13, "highest_NQR_line_MHz": 0.882}, "O3": {"Vzz_1e21_V_per_m2": 2.87, "asymmetry": 0.24, "Vzz_axis": "towards a neighbouring Cr", "isotope": "17O", "quadrupole_coupling_size_MHz": 1.77, "highest_NQR_line_MHz": 0.526}}}, "ground_state": {"method": "r²SCAN+U", "program": "dft", "energy_above_hull_meV_per_atom": 42, "magnetic_order": "antiferromagnetic"}, "notes_on_the_results": {"notes": ["By Löwdin's projections, O1's p orbital along the axis of Vzz holds 1.60 electrons, and the two across it 1.72 each on average; O2's p orbital along the axis of Vzz holds 1.60 electrons, and the two across it 1.73 each on average; O3's p orbital along the axis of Vzz holds 1.62 electrons, and the two across it 1.69 each on average. These counts move charge from anions to cations, so they compare only between sites with like neighbours, and to about 0.03 electron. In our tests an imbalance of under 0.2 electron followed the gradient poorly.", "The remaining notes are on the crystal's structure and ground state.", "The crystal's relaxation moved far from the starting structure.", "The crystal's relaxation began in space group P1 with 10 atoms in the primitive cell, and ended within 0.03 Å of the higher symmetry of space group P-1.", "Another structure of this formula, one from the Materials Project in space group P2_1/c, lies 18 meV per atom below the crystal.", "The lowest calculated mixture of competing phases rests on the fitted energy of W, with which that metal's compounds are usually off by 0.1 eV for each of its atoms, and seldom by over 0.3. Alloys and other metal-rich compounds of W are left out in r²SCAN+U, and one of them might lower the mixture.", "The electrons with a U may settle in several states, and this is the lowest that a search found in this cell."]}, "run_times": {"this_property": ["r²SCAN+U single point with electric field gradients (20 atoms, 180 k-points, spin-polarised): 55 s on 16 vCPUs (AMD EPYC).", "r²SCAN+U single point (20 atoms, 180 k-points, spin-polarised): 65 s on 16 vCPUs (AMD EPYC).", "Together these used 32 vCPU-minutes."]}}